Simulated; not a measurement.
{"material": "P6₃/mmc Ti₂InN(0001) on Fm-3m ScS(100)", "family": "joints between two conductors", "design": {"substrate": "ScS", "film": "Ti2InN", "fit": 1}, "method": "One abrupt interface between two stoichiometric slabs in vacuum, at 0 K, with the film strained to the substrate. Indices are on the axes of each space group's standard setting. Each crystal was relaxed beforehand in r²SCAN+rVV10 in VASP. The learned potential PET-MAD ranked its faces and endings, and with D3 chose the arrangement, and but for magnetic metals and some other magnets set the film's thinning and inner displacements and each slab's far face, which DFT holds as they are. r²SCAN+rVV10 in our DFT code (PAW, 480 eV, dipole correction) relaxed up to 6 Å on each side of the interface, and the same atoms of each slab alone, for up to three pairs of endings. The values are those of the pair with the highest work of separation less the cost of its two cuts, which is the potential's less what the bare slabs gain in DFT.", "check_against_measurements": {"summary": "The works were compared with published values for 30 pairs. The 6 pairs of solid elements, whose values rest on estimated surface energies, were 0.27 J/m² off (root mean square), but the 24 of a metal on a carbide, nitride or boride, mostly measured as liquid drops and then raised by 28% (the median by which the solid metals' calculated surface energies exceed their liquids' measured surface tensions), were 1.3 J/m² too high on average, and their differences hardly beat predicting none (1.15 against 1.26 J/m²). The work functions of 41 faces, nearly all of elements, were 0.31 eV off, and 0.11 eV too low on average. Works between other compounds, and the distance, are unchecked. About a fifth of the library was added after this comparison: most of its magnets, ordered alloys and semimetals, every crystal of over 24 atoms, and those with Pr, Nd or a noble gas.", "properties": {"work of separation": {"bar": "missed, with an error in a change of 1.18 J/m², against a bar of 0.45 and 1.44 for predicting no change", "least_change_taken_as_resolved": "1.45 J/m²"}, "contact potential": {"bar": "missed, with an error in a change of 0.41 eV, against a bar of 0.30 and 0.82 for predicting no change", "least_change_taken_as_resolved": "0.45 eV"}}}, "warnings": ["Nothing tests how far the two crystals would react in time, or whether this interface could be grown. Other faces, endings or oxygen contents can give very different values."], "substrate": {"formula": "ScS", "space_group": "Fm-3m", "lattice_lengths_A": [5.205, 5.205, 5.205], "face": "(100)", "cells_in_the_ending": 1, "outer_planes_before_relaxing": "ScS, ScS at 2.6 Å", "on_the_relaxed_bare_face": "each element's outermost atom lies at a depth of 0.0 Å for S and 0.3 Å for Sc", "bare_work_function_eV": 2.74}, "film": {"formula": "Ti2InN", "space_group": "P6_3/mmc", "lattice_lengths_A": [3.065, 3.065, 13.999], "face": "(0001)", "cells_in_the_ending": 1, "outer_planes_before_relaxing": "Ti, N at 1.1 Å, Ti at 2.2 Å", "on_the_relaxed_bare_face": "each element's outermost atom lies at a depth of 0.0 Å for Ti, 1.1 Å for N and 4.6 Å for In", "note": "The lattice lengths are the unstrained crystal's, and the bare levels the strained film's.", "bare_work_function_eV": 4.87}, "fit": "5 cells of Ti₂InN(0001) on 3 of ScS(100), with [1-100] along [001], in 40.6 Å² and 70 atoms; the film is strained by +1.9% and −1.9% in the plane and +0.1% along its normal", "values": {"work_of_separation_J_per_m2": 2.47, "shortest_distance_across_A": 2.52, "contact_potential_eV": 2.13}, "standard_errors": {}, "definitions": {"work_of_separation_J_per_m2": "The energy to part the interface into two relaxed slabs, with the film still strained.", "shortest_distance_across_A": "The shortest distance between an atom of the substrate and one of the film.", "contact_potential_eV": "The film's work function less the substrate's, on the bare faces that join."}, "search": ["the learned potential PET-MAD, with D3's dispersion, relaxed 32 placings of 2 pairs of endings, and has a work of separation of 2.80 J/m² for this one", "ScS ends, before relaxing and in one cell of its face, in ScS, ScS at 2.6 Å", "Ti₂InN ends, before relaxing and in one cell of its face, in Ti, N at 1.1 Å, Ti at 2.2 Å"], "other_endings": ["in the same DFT with Ti₂InN ending in In, Ti at 2.4 Å, which ranks 1.20 J/m² behind: contact potential +1.21 eV and work of separation 1.25 J/m², with a bare work function of 3.96 eV for Ti₂InN and In–Sc nearest across (its joined cell's furthest atom, of Sc, moved 0.54 Å)"], "bonding": "shortest distance across 2.52 Å (Ti–S, the film's atom first); contacts within 1.17 times their covalent radii and 0.7 Å of both atoms' shortest: Ti–S 17.2 per nm² at 2.52–2.80 Å, Ti–Sc 17.2 per nm² at 2.90–3.29 Å", "structure": {"cell_A": [[3.68, 3.68, 0.0], [-7.361, 3.68, 0.0], [0.0, 0.0, 38.4]], "symbols": "Sc S Sc S Sc S Sc S Sc S Sc S Sc S Sc S Sc S Sc S Sc S Sc S Sc S Sc S Sc S In Ti N Ti In Ti N Ti In Ti N Ti In Ti N Ti In Ti N Ti In Ti N Ti In Ti N Ti In Ti N Ti In Ti N Ti In Ti N Ti", "substrate_atoms": 30, "positions_from_the_learned_potential_A": [[-3.68, 3.68, 7.29], [-1.84, 5.52, 6.99], [-1.84, 5.52, 9.67], [-3.68, 3.68, 9.75], [-3.68, 3.68, 12.3], [-1.84, 5.52, 12.3], [-1.83, 5.52, 15.0], [-3.68, 3.68, 14.82], [-3.67, 3.71, 17.29], [-1.83, 5.55, 17.65], [-3.68, 7.36, 7.29], [-5.52, 5.52, 6.99], [-5.52, 5.52, 9.67], [-3.68, 7.36, 9.75], [0.0, 0.0, 12.3], [-5.52, 5.52, 12.3], [1.84, 1.85, 15.0], [-0.0, 0.0, 14.82], [-7.34, 3.7, 17.29], [-5.49, 5.54, 17.65], [-0.0, 3.68, 7.29], [-1.84, 1.84, 6.99], [-1.84, 1.84, 9.67], [-0.0, 3.68, 9.75], [0.0, 3.68, 12.3], [-1.84, 1.84, 12.3], [-1.84, 1.84, 15.03], [-0.0, 3.68, 14.83], [-0.02, 3.66, 17.31], [-1.88, 1.82, 17.86], [-3.55, 6.82, 31.41], [2.08, 3.62, 28.95], [-4.79, 5.59, 27.84], [-3.56, 6.82, 26.74], [2.09, 3.63, 24.38], [-3.56, 6.82, 22.02], [-4.77, 5.6, 20.91], [2.06, 3.63, 19.75], [-2.08, 1.66, 31.41], [-3.81, 2.15, 28.95], [0.37, 4.11, 27.84], [-2.08, 1.66, 26.74], [-3.8, 2.16, 24.38], [-2.09, 1.66, 22.05], [0.36, 4.11, 20.99], [-3.8, 2.12, 19.76], [0.86, 2.4, 31.41], [-0.86, 2.88, 28.95], [-0.37, 1.17, 27.84], [0.86, 2.4, 26.74], [-0.85, 2.89, 24.38], [0.88, 2.39, 22.04], [-0.37, 1.15, 20.95], [-0.89, 2.86, 19.93], [-4.29, 3.87, 31.41], [-6.02, 4.35, 28.95], [-1.84, 6.32, 27.84], [-4.29, 3.87, 26.74], [-6.01, 4.37, 24.38], [-4.29, 3.86, 22.02], [-1.83, 6.33, 20.91], [-5.99, 4.36, 19.83], [-1.34, 4.61, 31.41], [-3.07, 5.09, 28.95], [-2.58, 3.38, 27.84], [-1.35, 4.61, 26.74], [-3.06, 5.1, 24.38], [-1.36, 4.63, 22.04], [-2.6, 3.38, 20.96], [-3.07, 5.12, 19.82]], "relaxed_positions_A": [[-3.68, 3.68, 7.29], [-1.84, 5.52, 6.99], [-1.84, 5.52, 9.67], [-3.68, 3.68, 9.75], [-3.68, 3.68, 12.3], [-1.84, 5.52, 12.3], [-1.83, 5.52, 15.05], [-3.68, 3.69, 14.82], [-3.7, 3.69, 17.29], [-1.84, 5.52, 17.69], [-3.68, 7.36, 7.29], [-5.52, 5.52, 6.99], [-5.52, 5.52, 9.67], [-3.68, 7.36, 9.75], [0.0, 0.0, 12.3], [-5.52, 5.52, 12.3], [1.84, 1.85, 15.04], [0.0, 0.0, 14.82], [-7.37, 3.67, 17.3], [-5.53, 5.52, 17.68], [-0.0, 3.68, 7.29], [-1.84, 1.84, 6.99], [-1.84, 1.84, 9.67], [-0.0, 3.68, 9.75], [0.0, 3.68, 12.3], [-1.84, 1.84, 12.3], [-1.86, 1.83, 15.07], [-0.02, 3.67, 14.84], [0.0, 3.68, 17.33], [-1.88, 1.82, 17.88], [-3.52, 6.84, 31.52], [2.12, 3.64, 29.06], [-4.75, 5.61, 27.95], [-3.52, 6.84, 26.85], [2.13, 3.65, 24.49], [-3.54, 6.82, 22.1], [-4.75, 5.6, 20.99], [2.08, 3.62, 19.83], [-2.05, 1.68, 31.52], [-3.77, 2.17, 29.06], [0.4, 4.13, 27.95], [-2.05, 1.68, 26.85], [-3.76, 2.18, 24.49], [-2.07, 1.66, 22.12], [0.38, 4.11, 21.05], [-3.8, 2.13, 19.83], [0.9, 2.42, 31.52], [-0.83, 2.9, 29.06], [-0.34, 1.19, 27.95], [0.9, 2.42, 26.85], [-0.82, 2.91, 24.49], [0.89, 2.39, 22.12], [-0.35, 1.15, 21.01], [-0.87, 2.86, 19.97], [-4.25, 3.89, 31.52], [-5.98, 4.37, 29.06], [-1.81, 6.34, 27.95], [-4.26, 3.89, 26.85], [-5.97, 4.38, 24.49], [-4.27, 3.87, 22.1], [-1.81, 6.34, 20.98], [-5.98, 4.37, 19.87], [-1.31, 4.63, 31.52], [-3.04, 5.11, 29.06], [-2.54, 3.4, 27.95], [-1.31, 4.63, 26.85], [-3.03, 5.12, 24.49], [-1.34, 4.63, 22.12], [-2.58, 3.38, 21.0], [-3.05, 5.13, 19.87]], "largest_force_eV_per_A": 0.023}, "run_times": ["structure search with the learned potential PET-MAD and D3 (70 atoms): 91 s on 16 vCPUs (AMD EPYC).", "r²SCAN+rVV10 relaxation of a slab in our DFT code, 5 runs (30 to 70 atoms): 21 to 127 s each on 16 vCPUs (AMD EPYC).", "r²SCAN+rVV10 single point of a slab in our DFT code, 5 runs (30 to 70 atoms): 29 to 175 s each on 16 vCPUs (AMD EPYC, Intel Xeon)."]}